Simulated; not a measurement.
{"formula": "Ti7Ga2", "space_group": "P-3m1", "property": "orbital make-up of the electronic states", "method": {"name": "r²SCAN, with Löwdin's projections of the states", "program": "our DFT code", "known_error": "In our tests on 61 crystals, our DFT code and VASP agreed within 0.05 eV on a centre and 1 point on a share nine times in ten, but another choice of orbitals often changes a share by 10 to 60% of itself, and typically moves a centre by 0.1 eV, or by 0.3 for an early metal's d and 0.7 for a metal's p."}, "notes": ["Our DFT code projects the states on free atoms' orbitals, made orthogonal by Löwdin's method, and our own script averages over energy, so counts and shares are approximate.", "A shell's centre is the mean energy of the middle 80% of its filled states, over all its element's atoms, and its marks are the means around their 10% and 90% points. Its count includes its share of the bonds, so a formally empty shell has one too.", "Energies are from the Fermi level, and states are counted down to −17 eV. A shell may have gaps between its marks, so its centre is a mean and needn't be a level. Weight in a distant band can pull a mark far out, and the centre too.", "Densities of states are of both spins, and are converged to about 5%, except beside narrow peaks and in dips. Those at the Fermi level are averaged over about 0.1 eV, so beside a steep edge they take in its tail.", "The rest of the states lies in shells that aren't named, such as most elements' outer s, or in no orbital, as between the atoms. Most metals' empty p shells aren't projected on, so their neighbours' counts and shares take in part of that weight."], "caution": "The crystal's structure or ground state is in some doubt; see the notes after the results.", "values": {"filled_shells": {"Ti 3d": {"electrons_per_atom": 2.9, "centre_eV": -1.12, "lower_mark_eV": -2.9, "upper_mark_eV": -0.2}, "Ga 4s": {"electrons_per_atom": 1.2, "centre_eV": -6.7, "lower_mark_eV": -8.0, "upper_mark_eV": -3.7}, "Ga 4p": {"electrons_per_atom": 2.7, "centre_eV": -2.37, "lower_mark_eV": -4.5, "upper_mark_eV": -0.7}}, "states_at_the_fermi_level_per_eV_per_atom": 0.96, "mean_states_per_eV_per_atom_in_ranges_from_the_fermi_level": {"−1.5 to 0 eV": 1.22, "−0.3 to 0 eV": 1.21, "0 to 0.3 eV": 0.71, "0 to 1.5 eV": 0.97}, "shares_at_the_fermi_level_percent": {"Ti 3d": 85, "Ga 4p": 5, "the rest": 9}, "states_at_the_fermi_level_per_eV_per_atom_of_its_element": {"Ti 3d": 1.04, "Ga 4s": 0.019, "Ga 4p": 0.24}}, "structure": {"cell": {"a": 4.51, "c": 8.432}, "sites": [["Ti", "1a", 0, 0, 0], ["Ti", "2c", 0, 0, 0.3336], ["Ti", "2d", "1/3", "2/3", 0.182], ["Ti", "2d", "1/3", "2/3", 0.5273], ["Ga", "2d", "1/3", "2/3", 0.8519]], "relaxed_in": "r²SCAN", "starting_structure": "a calculated one from the Alexandria database"}, "ground_state": {"method": "r²SCAN", "program": "our DFT code", "energy_above_hull_meV_per_atom": 46, "magnetic_order": "ferrimagnetic", "kind_of_order_is_decided_in_this_method": false}, "notes_on_the_results": {"notes": ["Within 1.5 eV of the Fermi level the density of states, per eV and atom and averaged over about 0.1 eV, is highest (1.79) at −0.50 eV. It stays above half of that from −1.08 to +0.03 eV. Within 1.5 eV of the Fermi level it is lowest (0.65) at +0.30 eV.", "The remaining notes are on the crystal's structure and ground state.", "The magnetic order is undecided, since the lowest states are too close to rank with confidence. DFT often gives a metal weak moments that the real one lacks, so this one's may not be real."]}, "run_times": {"this_property": ["Our DFT code, r²SCAN single point with density of states (9 atoms, 405 k-points, 2,312-point k-mesh for the density of states, spin-polarised): 34 s on 16 vCPUs (AMD EPYC)."]}}